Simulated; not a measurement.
{"formula": "Ce3Ir2Cu2Si4", "space_group": "Immm", "property": "orbital make-up of the electronic states", "method": {"name": "r²SCAN, with Löwdin's projections of the states", "program": "our DFT code", "known_error": "In our tests on 61 crystals, our DFT code and VASP agreed within 0.05 eV on a centre and 1 point on a share nine times in ten, but another choice of orbitals often changes a share by 10 to 60% of itself, and typically moves a centre by 0.1 eV, or by 0.3 for an early metal's d and 0.7 for a metal's p."}, "notes": ["Our DFT code projects the states on free atoms' orbitals, made orthogonal by Löwdin's method, and our own script averages over energy, so counts and shares are approximate.", "A shell's centre is the mean energy of the middle 80% of its filled states, over all its element's atoms, and its marks are the means around their 10% and 90% points. Its count includes its share of the bonds, so a formally empty shell has one too.", "Energies are from the Fermi level, and states are counted down to −12 eV, or −17 for Ce 5d and Si 3p. A shell may have gaps between its marks, so its centre is a mean and needn't be a level. Weight in a distant band can pull a mark far out, and the centre too.", "Densities of states are of both spins, and are converged to about 5%, except beside narrow peaks and in dips. Those at the Fermi level are averaged over about 0.1 eV, so beside a steep edge they take in its tail.", "The rest of the states lies in shells that aren't named, such as most elements' outer s, or in no orbital, as between the atoms. Most metals' empty p shells aren't projected on, so their neighbours' counts and shares take in part of that weight.", "The d shell of Ce is wide enough to take in part of the neighbours' states, so its weight in the filled states and at the Fermi level can be too high.", "These states are calculated without spin–orbit coupling, which would split Ce 4f and Ir 5d.", "The remaining notes are on the crystal's structure and ground state.", "r²SCAN leaves the 4f electron of trivalent Ce at the Fermi level, which can make an insulator a metal. A partly filled 4f shell has several states in r²SCAN, and a calculation can end in one that is up to 0.1 eV per atom above the lowest.", "r²SCAN can give a metal moments that are too large, or that the real one lacks, and can choose the wrong order."], "values": {"filled_shells": {"Ce 5d": {"electrons_per_atom": 2.4, "centre_eV": -2.48, "lower_mark_eV": -7.3, "upper_mark_eV": -0.3}, "Ce 4f": {"electrons_per_atom": 1.1, "centre_eV": -0.43, "lower_mark_eV": -2.3, "upper_mark_eV": -0.1}, "Ir 5d": {"electrons_per_atom": 8.0, "centre_eV": -3.59, "lower_mark_eV": -6.2, "upper_mark_eV": -1.6}, "Cu 3d": {"electrons_per_atom": 9.6, "centre_eV": -3.57, "lower_mark_eV": -4.3, "upper_mark_eV": -2.7}, "Si 3p": {"electrons_per_atom": 2.9, "centre_eV": -3.19, "lower_mark_eV": -6.0, "upper_mark_eV": -0.8}}, "states_at_the_fermi_level_per_eV_per_atom": 0.74, "mean_states_per_eV_per_atom_in_ranges_from_the_fermi_level": {"−1.5 to 0 eV": 0.69, "−0.3 to 0 eV": 0.92, "0 to 0.3 eV": 0.59, "0 to 1.5 eV": 2.21}, "shares_at_the_fermi_level_percent": {"Ce 4f": 51, "Ce 5d": 26, "Si 3p": 10, "Ir 5d": 5, "Cu 3d": 2, "the rest": 7}, "states_at_the_fermi_level_per_eV_per_atom_of_its_element": {"Ce 5d": 0.71, "Ce 4f": 1.38, "Ir 5d": 0.19, "Cu 3d": 0.1, "Si 3p": 0.2}}, "structure": {"cell": {"a": 4.099, "b": 4.129, "c": 24.178}, "sites": [["Ce", "2a", 0, 0, 0], ["Ce", "4j", 0.5, 0, 0.1469], ["Ir", "4i", 0, 0, 0.2493], ["Cu", "4j", 0.5, 0, 0.4026], ["Si", "4i", 0, 0, 0.4503], ["Si", "4j", 0.5, 0, 0.3033]], "relaxed_in": "r²SCAN", "starting_structure": "a calculated one from the Open Quantum Materials Database"}, "ground_state": {"method": "r²SCAN", "program": "our DFT code", "energy_above_hull_meV_per_atom": 0, "magnetic_order": "antiferromagnetic"}, "notes_on_the_results": {"notes": ["Within 1.5 eV of the Fermi level the density of states, per eV and atom and averaged over about 0.1 eV, is highest (5.14) at +1.35 eV. Within 1.5 eV of the Fermi level it is lowest (0.47) at −0.85 eV."]}, "run_times": {"this_property": ["Our DFT code, r²SCAN single point with density of states (22 atoms, 405 k-points, 2,048-point k-mesh for the density of states, spin-polarised): 3.5 min on 32 vCPUs (AMD EPYC)."]}}